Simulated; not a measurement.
{"formula": "Y2Ru2Sn2C", "space_group": "C2/m", "property": "Mössbauer parameters", "of": {"nucleus": "119Sn"}, "method": {"name": "r²SCAN", "program": "dft", "known_error": "In our tests its isomer shifts missed 27 measured ones by 0.12 mm/s on average, and its splittings were typically a quarter off, and too large for tin(II)."}, "notes": ["The parameters are for atoms at rest. Velocities are for the γ ray of 23.87 keV. The splitting has the sign of eQVzz, for the excited level's tabulated quadrupole moment Q of −132 mb (Stone, IAEA, INDC(NDS)-0833, 2021).", "The isomer shift is against CaSnO₃ or SnO₂, from the density at the nucleus by a straight line that is fitted to the measured shifts of 27 sites. How well it ranks similar crystals hasn't been tested.", "Spin–orbit coupling is left out, which can move the gradients at and beside Sn. In our tests it moved some heavy elements' by next to nothing, and Bi's in Bi₂Se₃ by over half."], "structure": {"cell": {"a": 11.413, "b": 4.203, "c": 7.266, "beta": 126.53}, "sites": [["Y", "4i", 0.4523, 0, 0.7305], ["Ru", "4i", 0.1858, 0, 0.0756], ["Sn", "4i", 0.1607, 0, 0.6871], ["C", "2a", 0, 0, 0]], "relaxed_in": "r²SCAN", "starting_structure": "a calculated one from the Alexandria database"}, "values": {"sites": {"Sn": {"isomer_shift_mm_per_s": 1.72, "quadrupole_splitting_mm_per_s": -1.18, "Vzz_1e21_V_per_m2": 14.1, "asymmetry": 0.22, "Vzz_axis": "at 59° to its shortest bond (to Ru)"}}}, "ground_state": {"method": "r²SCAN", "program": "dft", "energy_above_hull_meV_per_atom": 0, "magnetic_order": "none"}, "notes_on_the_results": {"notes": ["By Löwdin's projections, Sn's valence shell holds 1.33 s and 2.98 p electrons, of which the p orbital along the axis of Vzz holds 0.89 electrons, and the two across it 1.05 each on average. These counts move charge from anions to cations, so they compare only between sites with like neighbours, and to about 0.03 electron. In our tests an imbalance of under 0.2 electron followed the gradient poorly. In a few test crystals an s electron was worth about +3.6 mm/s of shift, and a p electron −0.4."]}, "run_times": {"this_property": ["r²SCAN single point with electric field gradients, 2 runs (7 atoms): 16 s (1,350 k-points) and 28 s (2,880 k-points) on 16 vCPUs (AMD EPYC).", "r²SCAN single point (7 atoms, 672 k-points): 11 s on 16 vCPUs (AMD EPYC).", "Together these used 15 vCPU-minutes."]}}